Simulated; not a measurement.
{"formula": "TiRhSn", "space_group": "Cm", "property": "relaxed structure and formation energy", "method": {"name": "r²SCAN", "program": "dft", "known_error": "On alloys and other crystals with few anions or none in our tests, it missed measured formation enthalpies by 0.05 eV per atom and volumes by 1.5% on average. Its competing phases and elements may have used one too. Put on one zero, their energies agreed within 0.13 meV per atom in nine of ten, but about one magnetic run in fifty ended in another state."}, "notes": ["A learned potential took the relaxation's first steps, and DFT finished it. No distortion of lower symmetry was looked for, except any that an order of spins or orbitals brings, so the crystal may be unstable against one.", "The values with spin–orbit coupling rest on a further run, with no atom moved. All the others leave it out.", "The hull is built from a list of measured and predicted phases of these elements, in the same method. Most of those were relaxed by a learned potential and then loosely by DFT, which in a few left the potential's cell as it was.", "In our tests the cohesive energies of 22 transition metals missed by 0.4 eV per atom on average, and a compound carries its elements' errors in proportion.", "A label such as Ti1 counts that element's sites, in the structure's order.", "The formation energy is relative to ω-Ti (lower in r²SCAN than its usual form), fcc Rh and grey Sn.", "In an intermetallic compound, boride, carbide or silicide of a transition metal, the gap in r²SCAN can be too wide as well as too narrow."], "caution": "Some of these results are doubtful; see the notes after them.", "values": {"formation_energy_eV_per_atom": -0.693, "energy_above_hull_meV_per_atom": 9, "cohesive_energy_eV_per_atom": 5.15, "band_gap_eV": 0.43, "gap_is_direct": false, "least_direct_gap_eV": 0.75, "density_g_per_cm3": 8.06, "volume_Å3_per_atom": 18.5, "magnetic_order": "none", "formation_energy_with_spin_orbit_eV_per_atom": -0.691, "band_gap_with_spin_orbit_eV": 0.41, "least_direct_gap_with_spin_orbit_eV": 0.75, "dimensions_of_bonding": 3, "is_polar": true, "nearest_neighbours_Å": {"Ti–Rh": 2.57, "Rh–Sn": 2.63}, "neighbours": {"Ti1": "4 Rh (1 at 2.57, 1 at 2.59 and 2 at 2.69 Å), 5 Sn (2 at 2.91, 1 at 2.94 and 2 at 3.00 Å) and 1 Ti at 3.47 Å", "Ti2": "4 Rh (1 at 2.57, 1 at 2.67 and 2 at 2.83 Å), 6 Sn (1 at 2.95, 2 at 2.98 and 3 at 3.07 Å) and 1 Ti at 3.47 Å", "Rh1": "4 Ti (2 at 2.57 and 2 at 2.69 Å), 4 Sn (1 at 2.72, 1 at 2.73 and 2 at 2.75 Å) and 1 Rh at 3.07 Å", "Rh2": "4 Ti (1 at 2.59, 1 at 2.67 and 2 at 2.83 Å), 4 Sn (3 at 2.63 and 1 at 2.67 Å) and 1 Rh at 3.07 Å", "Sn1": "4 Rh (1 at 2.67, 1 at 2.73 and 2 at 2.75 Å) and 6 Ti (1 at 2.94, 2 at 3.00 and 3 at 3.07 Å)", "Sn2": "4 Rh (3 at 2.63 and 1 at 2.72 Å) and 5 Ti (2 at 2.91, 1 at 2.95 and 2 at 2.98 Å)"}, "shortest_distances_of_other_pairs_Å": {"Sn–Sn": 3.49}, "lowest_mixture_of_other_formulas": [{"formula": "Ti7Rh7Sn6", "space_group": "Cm", "share_of_atoms": 0.952, "formation_energy_eV_per_atom": -0.736, "structure_is_from": "our own calculations"}, {"formula": "Sn", "share_of_atoms": 0.048}], "energy_above_that_mixture_meV_per_atom": 9}, "structure": {"cell": {"a": 7.623, "b": 4.558, "c": 7.379, "beta": 120.02}, "sites": [["Ti", "2a", 0, 0, 0], ["Ti", "2a", 0.0903, 0, 0.5103], ["Rh", "2a", 0.2863, 0, 0.9127], ["Rh", "2a", 0.3385, 0, 0.3526], ["Sn", "2a", 0.5549, 0, 0.7695], ["Sn", "2a", 0.6439, 0, 0.2819]], "relaxed_in": "r²SCAN", "before_relaxation": {"source": "a calculated one from the Alexandria database", "space_group": "Cm", "cell": {"a": 7.67, "b": 4.589, "c": 7.375, "beta": 119.81}, "sites": [["Ti", "2a", 0, 0, 0], ["Ti", "2a", 0.0917, 0, 0.5084], ["Rh", "2a", 0.2873, 0, 0.9126], ["Rh", "2a", 0.3408, 0, 0.3508], ["Sn", "2a", 0.5567, 0, 0.769], ["Sn", "2a", 0.6483, 0, 0.2819]]}}, "notes_on_the_results": {"notes": ["With a gap as narrow as this crystal's, r²SCAN can put the wrong valley lowest, as it does in Ge.", "Learned potentials relaxed some other structures of this formula and put them higher, and DFT didn't calculate them, so one may still be lower. The nearest are in space groups F-43m, P6_3/mmc and P-62c, and are estimated to lie about 45, 55 and 75 meV per atom higher.", "The relaxed crystal is itself among the listed phases, one from Alexandria.", "No moments survive from a start with parallel spins.", "The band gap is indirect, from the zone-boundary point k = (0, 0, 0.5) to a point near k = (0.99, 0.36, −0.51). The least direct gap lies at the zone-boundary point k = (0, 0, 0.5). Here k is in the reciprocal axes of the conventional cell."]}, "run_times": {"relaxation_and_ground_state": ["The learned potential PET-MAD, first guess at the structure, which DFT may not use (6 atoms): 9 s on 4 vCPUs (Intel Xeon).", "r²SCAN single point, 4 runs (6 atoms): from 10 s (75 k-points, spin-polarised) to 19 s (384 k-points) on 4 vCPUs (AMD EPYC), summing to 55 s.", "r²SCAN relaxation (6 atoms, 189 k-points, 5 steps): 16 s on 4 vCPUs (AMD EPYC).", "r²SCAN single point with band energies (6 atoms, 196 k-points, bands at 299 k-points): 10 s on 16 vCPUs (AMD EPYC).", "r²SCAN single point with band energies, 2 runs (6 atoms, 196 k-points): 13 s (bands at 41 k-points) and 18 s (bands at 86 k-points) on 4 vCPUs (AMD EPYC).", "r²SCAN+SOC single point with band energies (6 atoms, 120 k-points, bands at 13 k-points): 9 s on 16 vCPUs (AMD EPYC).", "Together these used 12 vCPU-minutes."]}}